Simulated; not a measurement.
{"formula": "Sc2OSe2", "space_group": "C2/m", "property": "elastic stiffness", "method": {"name": "r²SCAN, from the stresses under strains of about 1% with the atoms relaxed, at 0 K", "program": "dft", "known_error": "In our tests of r²SCAN on semiconductors and insulators without moments, the bulk modulus was typically 6% from the measured one (167 crystals), and the shear modulus 4%, mostly too high (57)."}, "notes": ["The constants are the independent ones, in Voigt's notation, with x along a and y in the plane of a and b.", "The first three moduli are a polycrystal's, as Hill's means of Reuss's and Voigt's bounds, and they give the sound speeds and the Debye temperature. The hydrostatic bulk modulus is a single crystal's, in the limit of zero pressure. The minimum conductivity is Cahill's estimate of what vibrations alone would carry in the same solid fully disordered, at high temperature, and isn't the crystal's.", "An elastically stable crystal can still have unstable vibrations.", "The remaining notes are on the crystal's structure and ground state.", "The gap in r²SCAN is typically 20 to 30% too narrow, by our tests."], "values": {"bulk_modulus_GPa": 67.2, "shear_modulus_GPa": 37.5, "young_modulus_GPa": 94.8, "poisson_ratio": 0.27, "elastically_stable": true, "elastic_constants_GPa": {"C11": 123, "C12": 38.9, "C13": 33.3, "C22": 185, "C23": 37.3, "C33": 100, "C44": 29.4, "C55": 29.9, "C66": 37.9, "C15": 1.2, "C25": -6.5, "C35": 9.9, "C46": -1.2}, "density_g_per_cm3": 4.32, "hydrostatic_bulk_modulus_GPa": 64.8, "bulk_modulus_bounds_GPa": [64.8, 69.7], "shear_modulus_bounds_GPa": [35.6, 39.3], "universal_anisotropy_index": 0.61, "bulk_over_shear_modulus": 1.8, "young_moduli_along_x_y_z_GPa": [108, 161, 83.3], "linear_compressibilities_along_x_y_z_per_TPa": [5.29, 2.73, 7.4], "longitudinal_sound_speed_km_per_s": 5.21, "transverse_sound_speed_km_per_s": 2.94, "mean_sound_speed_km_per_s": 3.27, "debye_temperature_K": 357, "minimum_lattice_thermal_conductivity_W_per_m_K": 0.83}, "structure": {"cell": {"a": 11.836, "b": 5.41, "c": 7.361, "beta": 120.63}, "sites": [["Sc", "4i", 0.0246, 0, 0.3163], ["Sc", "4i", 0.3079, 0, 0.8802], ["O", "4i", 0.1269, 0, 0.6318], ["Se", "4i", 0.1805, 0, 0.1093], ["Se", "4i", 0.4601, 0, 0.7164]], "relaxed_in": "r²SCAN", "starting_structure": "a calculated one from the Alexandria database"}, "ground_state": {"method": "r²SCAN", "program": "dft", "energy_above_hull_meV_per_atom": 44, "magnetic_order": "none"}, "run_times": {"this_property": ["r²SCAN relaxation in a fixed cell for the elastic constants, 8 runs (10 atoms, 96 k-points): from 9 s to 25 s (both of those: 5 steps) on 16 vCPUs, summing to 2.2 min.", "r²SCAN relaxation in a fixed cell for the elastic constants (10 atoms, 96 k-points, 4 steps): 84 s on 4 vCPUs (Intel Xeon Platinum 8259CL).", "Together these used 41 vCPU-minutes."]}}